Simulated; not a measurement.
{"formula": "GaCr2O6", "space_group": "P4_2/mnm", "property": "plasma frequency and Fermi velocity", "method": {"name": "r²SCAN+U (U = 1 eV on Cr)", "program": "The DFT code and BoltzTraP2 26.3.1", "known_error": "In our tests on 28 metals, its plasma frequencies missed the measured ones by 13% in the median and were mostly too high, most of all in the magnets Fe and FeSn, at 1.7 and 2.6 times the measured."}, "notes": ["BoltzTraP2 interpolated the bands from 288 irreducible k-points. The sums over the Fermi surface are at 300 K, without spin–orbit coupling. The plasma frequency is Drude's, unscreened. All electrons are taken to have one mean free path λ, which isn't calculated. Correlations that make electrons heavier are left out.", "These figures depend on the U, and this method can leave a real Mott insulator metallic.", "These are the figures of the magnetic order that is given, and can change much with that order.", "The remaining notes are on the crystal's structure and ground state.", "r²SCAN+U can choose the wrong magnetic order, or give one to a crystal that really has none."], "caution": "The crystal's structure or ground state is in some doubt; see the notes after the results.", "values": {"plasma_frequency_eV": 1.39, "rms_fermi_velocity_1e5_m_per_s": 1.5, "resistivity_times_mean_free_path_1e-16_ohm_m2": 41.3, "lowest_plasma_frequency_eV": 1.3, "highest_plasma_frequency_eV": 1.57, "resistivity_times_mean_free_path_along_best_axis_1e-16_ohm_m2": 34.3, "resistivity_times_mean_free_path_along_worst_axis_1e-16_ohm_m2": 45.9, "spin_polarisation_of_current_percent": 100}, "structure": {"cell": {"a": 4.438, "c": 8.771}, "sites": [["Ga", "2a", 0, 0, 0], ["Cr", "4e", 0, 0, 0.3337], ["O", "4f", 0.3102, 0.3102, 0], ["O", "8j", 0.2985, 0.2985, 0.329]], "relaxed_in": "r²SCAN+U (U = 1 eV on Cr)", "starting_structure": "a calculated one from the Alexandria database"}, "ground_state": {"method": "r²SCAN+U", "program": "dft", "energy_above_hull_meV_per_atom": 89, "magnetic_order": "ferromagnetic"}, "notes_on_the_results": {"notes": ["The plasma frequency is 1.30 eV in the ab plane and 1.57 along c, with a root mean square of 1.39.", "The resistivity times λ is 45.9 × 10⁻¹⁶ Ω m² in the ab plane and 34.3 along c, with a harmonic mean of 41.3.", "The mean plasma frequency is 1.39 eV for the majority spin and 0.00 eV for the minority spin, which add in squares. In these sums the two spins have 0.32 and 0.00 states per eV and atom. With one relaxation time, the current's spin polarisation is 100%, in favour of the majority spin.", "The remaining notes are on the crystal's structure and ground state.", "The crystal comes out as a metal with its U, which suits insulators: a U favours moments, and an order of charges or orbitals that would open a gap can be missed."]}, "run_times": {"this_property": ["r²SCAN+U single point with band energies, 5 runs (18 atoms, 512 k-points, spin-polarised): from 18 s (bands at 126 k-points) to 64 s (bands at 288 k-points) on 16 vCPUs, summing to 3.2 min.", "BoltzTraP2, band interpolation and Boltzmann transport, 3 runs (18 atoms): from 5 s (8 bands, 56 irreducible k-points) to 7 s (9 bands, 288 irreducible k-points) on 4 vCPUs (AMD EPYC), summing to 17 s.", "Together these used 52 vCPU-minutes."]}}